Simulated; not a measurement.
{"formula": "SiC", "space_group": "F-43m", "property": "the electronic permittivity and Born charges in a chosen functional, on the same structure", "method": {"name": "the electrons' response, starting from the crystal as relaxed in r²SCAN", "program": "our DFT code", "settings": {"functional": "hse06"}, "run_in": "HSE06", "as_run": ["Our DFT code calculated the response to a field by perturbation theory in HSE06, on the structure from r²SCAN."], "by_quantity": ["birefringence: HSE06, on the structure from r²SCAN, of the electrons alone, at long wavelengths; in size", "electronic permittivity: HSE06, on the structure from r²SCAN", "refractive index: HSE06, on the structure from r²SCAN, of the electrons alone, at long wavelengths"], "in_general": "Perturbation theory in the chosen functional, with no U, gives the electrons' response to a uniform field, with local fields and exchange and correlation. The structure and magnetic order stay the ground state's, so a difference between functionals is the electrons' alone. Against about 20 crystals' measurements, the mean permittivity in PBEsol was typically 10% high, in r²SCAN 4% high and in HSE06 2% off, more at narrow gaps. Our DFT code, or in a repeat VASP, gives the permittivity and the Born charges, and our own scripts impose the crystal's symmetry and the charges' sum rule, and take square roots for the indices."}, "notes": ["Our DFT code calculated the response to a field by perturbation theory in HSE06, on the structure from r²SCAN."], "structure": {"cell": {"a": 4.356}, "sites": [["Si", "4a", 0, 0, 0], ["C", "4c", 0.25, 0.25, 0.25]], "relaxed_in": "r²SCAN", "starting_structure": "a measured one from the Crystallography Open Database"}, "values": {"electronic_permittivity_in_HSE06": 6.39, "refractive_index_in_HSE06": 2.527, "birefringence_in_HSE06": 0}, "notes_on_the_results": {"notes": ["Electronic permittivity ε∞, with the ions held: 6.39. Well below the gap and above the vibrations, the mean gives a refractive index of 2.527.", "Born charges in e, as means over directions: Si +2.73, C −2.73."]}, "run_times": {"this_calculation": ["Our DFT code, HSE06 single point (2 atoms, 5×5×5 k-mesh): 6 s on 16 vCPUs (Intel Xeon).", "Our DFT code, HSE06 DFPT permittivity and Born charges with their ground state (2 atoms, 5×5×5 k-mesh, 6×6×6 k-mesh for the field's response in a reduced basis, 4×4×4 k-mesh for the exact exchange in that response): 7 s on 16 vCPUs (Intel Xeon).", "Together these used 3.5 vCPU-minutes."]}}